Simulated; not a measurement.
{"formula": "K3GdF6", "space_group": "P2_1/c", "property": "relaxed structure and ground state", "method": {"name": "rev-vdW-DF2", "program": "VASP 6.6.1", "in_general": "The crystal is relaxed with density functional theory in VASP, a plane-wave PAW code, using rev-vdW-DF2, a nonlocal van der Waals functional, with spin. DFT starts from a learned potential's guess (PET-MAD or PET-OMat) where that lies near the starting structure, and from the starting structure too where the guess goes far. A few collinear magnetic orders are tried wherever a moment survives, and the relaxation keeps the starting symmetry unless such an order lowers it. All this is at 0 K, for perfectly ordered crystals, without zero-point energy, spin–orbit coupling or a Hubbard U. VASP gives the energies, forces and stresses, and our own optimiser moves the atoms and the cell, with the stress corrected for the finite cutoff."}, "caution": "Some of these results are doubtful; see the notes after them.", "values": {"volume_Å3_per_atom": 19.0, "density_g_per_cm3": 3.4, "formation_energy_eV_per_atom": -3.412, "band_gap_eV": 4.58, "least_direct_gap_eV": 5.35, "magnetic_order": "ferromagnetic", "net_spin_moment_μB_per_formula_unit": 7.0, "largest_atomic_spin_moment_μB": 6.78}, "structure": {"cell": {"a": 6.347, "b": 6.624, "c": 10.928, "beta": 124.19}, "sites": [["K", "2a", 0, 0, 0], ["K", "4e", 0.2231, 0.0568, 0.7437], ["Gd", "2d", 0.5, 0, 0.5], ["F", "4e", 0.163, 0.1804, 0.4455], ["F", "4e", 0.249, 0.7277, 0.4219], ["F", "4e", 0.3986, 0.0648, 0.2728]], "relaxed_in": "rev-vdW-DF2", "starting_structure": "a calculated one from the Materials Project", "before_relaxation": {"space_group": "P2_1/c", "cell": {"a": 6.321, "b": 6.611, "c": 10.834, "beta": 124}, "sites": [["K", "2a", 0, 0, 0], ["K", "4e", 0.2217, 0.0571, 0.7424], ["Gd", "2d", 0.5, 0, 0.5], ["F", "4e", 0.1635, 0.1791, 0.448], ["F", "4e", 0.2471, 0.7288, 0.4207], ["F", "4e", 0.3966, 0.0674, 0.2717]]}}, "notes_on_the_results": {"notes": ["Relaxed K₃GdF₆: space group P2_1/c, 20 atoms in the primitive cell, 19.00 Å³ per atom, 3.40 g/cm³", "Neighbours: K1 has 6 F (2 at 2.57 and 4 at 2.65 Å) [KF₆ octahedron, angles 83 to 97°]. K2 has 8 F at 2.63 to 3.48 Å [1 more F at 3.93 Å]. Gd has 6 F (2 at 2.22 and 4 at 2.23 Å) [GdF₆ octahedron]. F1 has 1 Gd at 2.22 Å and 4 K (2 at 2.57 to 2.66 and 2 at 3.00 to 3.17 Å). F2 has 1 Gd at 2.23 Å and 4 K (2 at 2.65, 1 at 2.86 and 1 at 3.48 Å). F3 has 1 Gd at 2.23 Å and 3 K (1 at 2.63, 1 at 2.65 and 1 at 2.69 Å). The shortest K–K distance is 3.67 Å and K–Gd 3.74 Å.", "Formation energy: −3.412 eV per atom, from bcc K (space group Im-3m), hcp Gd (space group P6_3/mmc, antiferromagnetic in rev-vdW-DF2, unlike the real metal) and F₂ molecules.", "Magnetism: undecided, since the lowest states are too close to rank with confidence. One has opposed spins and no net moment, and the results here are for another, which is ferromagnetic, with a net moment of 7.00 μB per formula unit (μ₀M = 0.429 T). The moments within atomic spheres, whose radii are about 0.4 of each atom's shortest bond and so grow with it, are Gd 6.78 μB.", "This is the lowest state found from eight collinear starts. On the structure relaxed from parallel spins, rougher runs with fewer k-points give the states these energies in meV per Gd, by the share of Gd–Gd pairs that are opposed: all at 6.35 Å, none at 6.39 Å and none at 6.62 Å, −2.8; all at 6.35 Å, all at 6.39 Å and none at 6.62 Å, −2.8; all at 6.35 Å, half at 6.39 Å and all at 6.62 Å, −2.5; none at 6.35 Å, half at 6.39 Å and all at 6.62 Å, −0.2; parallel, 0. With the full k-points, and relaxed only where that promised a gain, the best other state lies within 0.1 meV per Gd of it. The list leaves out further states, from −0.2 up.", "Band gap (rev-vdW-DF2): 4.58 eV, from the top of the valence bands at Γ in the majority spin to the bottom of the conduction bands at the zone-boundary point k = (0.5, 0, 0) in the other. The least direct gap within one spin is 5.35 eV, at the zone-boundary point k = (0.5, 0, 0). Here k is in the reciprocal axes of the conventional cell."]}, "run_times": {"this_calculation": ["VASP, rev-vdW-DF2 single point, 17 runs (spin-polarised): from 80 s (20 atoms, 12 k-points, light settings) to 21 min (40 atoms, 32 k-points) on 32 vCPUs, summing to 2.0 h.", "The learned potential PET-OMat, finite-difference Hessian to precondition DFT's relaxation (20 atoms): 10 s on 4 vCPUs (AMD EPYC).", "VASP, rev-vdW-DF2 relaxation (20 atoms, 18 k-points, spin-polarised, 3 steps): 7.3 min on 32 vCPUs (AMD EPYC).", "VASP, rev-vdW-DF2 single point with band energies (20 atoms, 64 k-points, bands at 119 k-points, spin-polarised): 17 min on 32 vCPUs (AMD EPYC).", "Together these used 78 vCPU-hours."]}}